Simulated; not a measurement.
{"formula": "NaLi5Br6", "space_group": "C2/m", "property": "effective masses", "method": {"name": "r²SCAN without spin–orbit coupling or phonons, as the bare bands' conductivity masses, averaged over each edge's carriers at 300 K", "program": "The DFT code and BoltzTraP2 26.3.1", "known_error": "In our tests against HSE06 with spin–orbit coupling, r²SCAN's mean masses were 8% off for the electrons of 12 semiconductors and 13% off for the holes of nine, which were mostly too light."}, "notes": ["A carrier's mass is the harmonic mean over directions.", "The distance to the next band is the least at one k-point, among the states within 0.1 eV of the edge.", "The remaining notes are on the crystal's structure and ground state.", "The gap of a halide in r²SCAN is typically 25 to 35% too narrow, by our tests."], "values": {"electron_mass_mₑ": 0.37, "electron_masses_by_direction_mₑ": {"at 10° from c": 0.37, "across that direction": 0.36}, "electron_density_of_states_mass_mₑ": 0.36, "effective_density_of_conduction_states_at_300_K_per_cm3": 5.4e+18, "conduction_bottom_at": "Γ", "distance_to_the_next_conduction_band_eV": 0.75, "hole_mass_mₑ": 1.7, "hole_masses_by_direction_mₑ": {"at 9° from [101]": 1.6, "at 9° from [10−1]": 1.7, "along b": 1.8}, "hole_density_of_states_mass_mₑ": 7.4, "effective_density_of_valence_states_at_300_K_per_cm3": 5e+20, "valence_top_at": "Γ", "distance_to_the_next_valence_band_eV": 0.0}, "structure": {"cell": {"a": 6.819, "b": 11.823, "c": 6.811, "beta": 109.44}, "sites": [["Na", "2a", 0, 0, 0], ["Li", "2d", 0, 0.5, 0.5], ["Li", "4g", 0, 0.3323, 0], ["Li", "4h", 0, 0.1674, 0.5], ["Br", "4i", 0.258, 0, 0.7396], ["Br", "8j", 0.2418, 0.3274, 0.7461]], "relaxed_in": "r²SCAN", "starting_structure": "a calculated one from the Alexandria database"}, "ground_state": {"method": "r²SCAN", "program": "dft", "energy_above_hull_meV_per_atom": 14, "magnetic_order": "none"}, "run_times": {"this_property": ["r²SCAN single point with band energies, 5 runs (12 atoms, 36 k-points): from 3 s (bands at 68 k-points) to 16 s (bands at 320 k-points) on 16 vCPUs, summing to 36 s.", "BoltzTraP2, band interpolation and Boltzmann transport (12 atoms, 7 bands, 587 irreducible k-points): 9 s on 4 vCPUs (Intel Xeon).", "Together these used 10 vCPU-minutes."]}}